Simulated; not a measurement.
{"formula": "Rb3KCe2Se6", "space_group": "C2/m", "property": "orbital make-up of the electronic states", "method": {"name": "r²SCAN+rVV10, with Löwdin's projections of the states", "program": "our DFT code", "known_error": "In our tests on 61 crystals, our DFT code and VASP agreed within 0.05 eV on a centre and 1 point on a share nine times in ten, but another choice of orbitals often changes a share by 10 to 60% of itself, and typically moves a centre by 0.1 eV, or by 0.3 for an early metal's d and 0.7 for a metal's p."}, "notes": ["Our DFT code projects the states on free atoms' orbitals, made orthogonal by Löwdin's method, and our own script averages over energy, so counts and shares are approximate.", "A shell's centre is the mean energy of the middle 80% of its filled states, over all its element's atoms, and its marks are the means around their 10% and 90% points. Its count includes its share of the bonds, so a formally empty shell has one too.", "Energies are from the valence-band top, and states are counted down to −12 eV, or −17 for Rb 4p, K 3p, Ce 5d and Se 4p. A shell may have gaps between its marks, so its centre is a mean and needn't be a level. Weight in a distant band can pull a mark far out, and the centre too.", "The shares of the highest filled and the lowest empty state are means over any states that are degenerate with them. Those within 0.3 eV can differ, since a flatter band nearby can outweigh that state.", "The rest of the states lies in shells that aren't named, such as most elements' outer s, or in no orbital, as between the atoms. Most metals' empty p shells aren't projected on, so their neighbours' counts and shares take in part of that weight.", "The d shell of Ce is wide enough to take in part of the neighbours' states, so its weight in the filled states can be too high.", "These states are calculated without spin–orbit coupling, which would split Ce 4f, Rb 4p and Se 4p.", "The remaining notes are on the crystal's structure and ground state.", "r²SCAN leaves the 4f electron of trivalent Ce at the Fermi level, which can make an insulator a metal. A partly filled 4f shell has several states in r²SCAN, and a calculation can end in one that is up to 0.1 eV per atom above the lowest."], "caution": "The crystal's structure or ground state is in some doubt; see the notes after the results.", "values": {"filled_shells": {"Rb 4p": {"electrons_per_atom": 6.0, "centre_eV": -10.44, "lower_mark_eV": -11.0, "upper_mark_eV": -9.8}, "K 3p": {"electrons_per_atom": 6.0, "centre_eV": -12.57, "lower_mark_eV": -12.6, "upper_mark_eV": -12.2}, "Ce 5d": {"electrons_per_atom": 2.1, "centre_eV": null, "lower_mark_eV": null, "upper_mark_eV": -0.9}, "Ce 4f": {"electrons_per_atom": 1.0, "centre_eV": -0.7, "lower_mark_eV": -1.4, "upper_mark_eV": -0.3}, "Se 4p": {"electrons_per_atom": 4.8, "centre_eV": -1.22, "lower_mark_eV": -2.3, "upper_mark_eV": -0.4}}, "shares_within_0.3_eV_of_the_valence_band_top_percent": {"Se 4p": 83, "Ce 4f": 11, "Ce 5d": 4, "the rest": 2}, "shares_within_0.3_eV_of_the_conduction_band_bottom_percent": {"Ce 4f": 96, "Se 4p": 2, "Ce 5d": 1, "the rest": 1}, "shares_of_the_highest_filled_state_percent": {"Se 4p": 81, "Ce 4f": 11, "Ce 5d": 7, "the rest": 1}, "shares_of_the_lowest_empty_state_percent": {"Ce 4f": 99, "Se 4p": 1, "the rest": 1}}, "structure": {"cell": {"a": 20.059, "b": 4.367, "c": 9.419, "beta": 106.6}, "sites": [["Rb", "2a", 0, 0, 0], ["Rb", "4i", 0.3455, 0, 0.6679], ["K", "2c", 0, 0, 0.5], ["Ce", "4i", 0.3329, 0, 0.1691], ["Se", "4i", 0.1729, 0, 0.635], ["Se", "4i", 0.1797, 0, 0.0496], ["Se", "4i", 0.4729, 0, 0.2401]], "relaxed_in": "r²SCAN+rVV10", "starting_structure": "a calculated one from the Alexandria database"}, "ground_state": {"method": "r²SCAN+rVV10", "program": "our DFT code", "energy_above_hull_meV_per_atom": 22, "magnetic_order": "none"}, "notes_on_the_results": {"notes": ["Part of Ce 5d lies far down, among the s bands, which pull its lower mark down to −10.7 eV, and can pull its centre too, which comes out at −2.60 eV, so neither is given as a value.", "The highest energy at which Rb 4p holds most of the states is −9.55 eV, and the next band begins 6.80 eV above that. The highest energy at which K 3p holds most of the states is −12.45 eV, and the next band begins 0.30 eV above that.", "The remaining notes are on the crystal's structure and ground state.", "At its size, the gap in r²SCAN+rVV10 is typically 20 to 40% too narrow, by our tests, and can be under half the real one.", "Its Ce comes out tetravalent, with no moment, which is doubtful in a compound without N, O, F or Cl: in our tests Ce was trivalent in all 30 such compounds that had a gap and a measured structure, though most of their formulas ask for that. So the real crystal, if it exists, may have moments on Ce, and then a narrower gap or none, whatever the method's usual error."]}, "run_times": {"this_property": ["Our DFT code, r²SCAN+rVV10 single point with density of states (12 atoms, 196 k-points, 1,014-point k-mesh for the density of states): 2.8 min on 16 vCPUs (Intel Xeon)."]}}